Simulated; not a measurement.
{"formula": "Cs4AuH2Cl", "space_group": "P2/m", "property": "electric field gradients and quadrupole couplings", "method": {"name": "r²SCAN+rVV10", "program": "dft", "known_error": "These runs use's own PAW data, which differ from the ground state's."}, "notes": ["The gradients are for atoms at rest. Vzz is the tensor's principal value of largest size. A coupling is the size of eQVzz/h, for the isotope's tabulated quadrupole moment Q (Stone, IAEA, INDC(NDS)-0833, 2021). A site's number counts its element's sites in the structure's order.", "Spin–orbit coupling is left out, which can move the gradients at and beside Au. In our tests it moved some heavy elements' by next to nothing, and Bi's in Bi₂Se₃ by over half.", "Our tests had no ²H.", "The remaining notes are on the crystal's structure and ground state.", "In our tests on compounds of Rh, Ir, Pd, Pt or Au with oxygen or a halogen, the gap in r²SCAN+rVV10 was typically 30 to 50% narrower than HSE06's, which may itself be too wide."], "structure": {"cell": {"a": 8.166, "b": 4.672, "c": 8.219, "beta": 109.06}, "sites": [["Cs", "2m", 0.2459, 0, 0.722], ["Cs", "2n", 0.2679, 0.5, 0.283], ["Au", "1a", 0, 0, 0], ["H", "1f", 0, 0.5, 0.5], ["H", "1g", 0.5, 0, 0.5], ["Cl", "1e", 0.5, 0.5, 0]], "relaxed_in": "r²SCAN+rVV10", "starting_structure": "a calculated one from the Alexandria database"}, "values": {"sites": {"Cs1": {"Vzz_1e21_V_per_m2": 1.86, "asymmetry": 0.49, "isotope": "133Cs", "quadrupole_coupling_size_MHz": 0.154, "highest_NQR_line_MHz": 0.032}, "Cs2": {"Vzz_1e21_V_per_m2": -1.52, "asymmetry": 0.43, "isotope": "133Cs", "quadrupole_coupling_size_MHz": 0.126, "highest_NQR_line_MHz": 0.027}, "Au": {"Vzz_1e21_V_per_m2": 2.01, "asymmetry": 0.48, "Vzz_axis": "at 59° to its shortest bond (to Cs)", "isotope": "197Au", "quadrupole_coupling_size_MHz": 26.6, "highest_NQR_line_MHz": 13.8}, "H1": {"Vzz_1e21_V_per_m2": -0.019, "asymmetry": 0.34, "isotope": "2H", "quadrupole_coupling_size_MHz": 0.0013, "highest_NQR_line_MHz": 0.0011}, "H2": {"Vzz_1e21_V_per_m2": -0.016, "asymmetry": 0.48, "isotope": "2H", "quadrupole_coupling_size_MHz": 0.0011, "highest_NQR_line_MHz": 0.001}, "Cl": {"Vzz_1e21_V_per_m2": 0.55, "asymmetry": 0.02, "isotope": "35Cl", "quadrupole_coupling_size_MHz": 1.1, "highest_NQR_line_MHz": 0.548}}}, "ground_state": {"method": "r²SCAN+rVV10", "program": "dft", "energy_above_hull_meV_per_atom": 51, "magnetic_order": "none"}, "notes_on_the_results": {"notes": ["By Löwdin's projections in the DFT code, Au's d orbitals hold 9.81 electrons, and dxy + dx²−y² − (dxz + dyz)/2 − dz² is +0.01, with z along the axis of Vzz. These counts move charge from anions to cations, so they compare only between sites with like neighbours, and to about 0.03 electron. A positive imbalance makes Vzz more positive, but uneven p orbitals, which aren't counted, often outweigh it.", "The gradient at Au is less sure than the known error says. Those of linear gold(I) were 11 to 38% too small, and those of square-planar gold(III) up to 1.9 mm/s off, most of all where the measured one is near zero."]}, "run_times": {"this_property": ["r²SCAN+rVV10 single point with electric field gradients (8 atoms, 120 k-points): 19 s on 4 vCPUs (Intel Xeon).", "r²SCAN+rVV10 single point (8 atoms, 120 k-points): 29 s on 4 vCPUs (Intel Xeon).", "Together these used 3.2 vCPU-minutes."]}}